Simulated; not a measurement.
{"formula": "Mg2OsH6", "space_group": "Fm-3m", "property": "electric field gradients and quadrupole couplings", "method": {"name": "r²SCAN", "program": "dft", "known_error": "In our tests on 74 crystals, 83 quadrupole couplings of various elements lay typically 10% from the measured ones, and within 25% four times in five, though small ones can be far off."}, "notes": ["The gradients are for atoms at rest. Vzz is the tensor's principal value of largest size. A coupling is the size of eQVzz/h, for the isotope's tabulated quadrupole moment Q (Stone, IAEA, INDC(NDS)-0833, 2021).", "Spin–orbit coupling is left out, which can move the gradients at and beside Os. In our tests it moved some heavy elements' by next to nothing, and Bi's in Bi₂Se₃ by over half.", "Our tests had no ²H.", "The remaining notes are on the crystal's structure and ground state.", "The gap in r²SCAN is typically 20 to 30% too narrow, by our tests.", "With spin–orbit coupling a gap in r²SCAN is usually too narrow, so it needn't be nearer the real one than the gap without."], "structure": {"cell": {"a": 6.644}, "sites": [["Mg", "8c", 0.25, 0.25, 0.25], ["Os", "4a", 0, 0, 0], ["H", "24e", 0.2534, 0, 0]], "relaxed_in": "r²SCAN", "starting_structure": "a calculated one from the Materials Project"}, "values": {"sites": {"Mg": {"Vzz_1e21_V_per_m2": 0.0}, "Os": {"Vzz_1e21_V_per_m2": 0.0}, "H": {"Vzz_1e21_V_per_m2": 1.17, "asymmetry": 0.0, "Vzz_axis": "along ⟨100⟩ (towards a neighbouring Os)", "isotope": "2H", "quadrupole_coupling_size_MHz": 0.081, "highest_NQR_line_MHz": 0.06}}}, "ground_state": {"method": "r²SCAN", "program": "dft", "energy_above_hull_meV_per_atom": 0, "magnetic_order": "none"}, "notes_on_the_results": {"notes": ["Among the atoms of H, Vzz lies along 3 different directions."]}, "run_times": {"this_property": ["r²SCAN single point with electric field gradients (9 atoms, 8×8×8 k-mesh): 4 s on 4 vCPUs (AMD EPYC)."]}}